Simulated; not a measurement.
{"formula": "C23H40N2O5", "space_group": "P1", "property": "effective masses", "method": {"name": "r²SCAN+rVV10 without spin–orbit coupling or phonons, as the bare bands' conductivity masses, averaged over each edge's carriers at 300 K", "program": "The DFT code and BoltzTraP2 26.3.1"}, "notes": ["A carrier's mass is the harmonic mean over directions.", "The distance to the next band is the least at one k-point, among the states within 0.1 eV of the edge.", "A density-of-states mass gives the effective density of states at 300 K, and can lie under the conductivity mass where a band isn't parabolic.", "Values are capped at 50 mₑ. A heavier mass is only rough, and the interpolation's noise can make it far too light.", "Coordinates of k are in the reciprocal axes of the conventional cell.", "The remaining notes are on the crystal's structure and ground state.", "In a crystal of molecules, the gap in r²SCAN+rVV10 was typically 35 to 45% narrower than by G₀W₀ in our tests."], "caution": "The crystal's structure or ground state is in some doubt; see the notes after the results.", "values": {"electron_mass_mₑ": 22, "electron_masses_by_direction_mₑ": {"along a": 7.7, "at 11° from b": "over 50", "normal to the ab plane": "over 50"}, "electron_density_of_states_mass_mₑ": 9.4, "effective_density_of_conduction_states_at_300_K_per_cm3": 7.2e+20, "conduction_bottom_at": "zone-boundary point k = (0, 0.5, 0)", "distance_to_the_next_conduction_band_eV": 0.15, "hole_mass_mₑ": 26, "hole_masses_by_direction_mₑ": {"along a": 9.2, "normal to the ac plane": "over 50", "at 4° from c": "over 50"}, "hole_density_of_states_mass_mₑ": 11, "effective_density_of_valence_states_at_300_K_per_cm3": 8.8e+20, "valence_top_at": "zone-boundary point k = (0, 0, 0.5)", "distance_to_the_next_valence_band_eV": 0.28}, "structure": {"cell": {"a": 4.979, "b": 9.464, "c": 13.382, "alpha": 73.79, "beta": 86.24, "gamma": 80.28}, "sites": [["C", "1a", 0, 0, 0], ["C", "1a", -0.0032, 0.2609, 0.5389], ["C", "1a", 0.0059, 0.4509, 0.3665], ["C", "1a", 0.0347, 0.9952, 0.8054], ["C", "1a", 0.0322, 0.458, 0.1716], ["C", "1a", 0.1278, 0.3548, 0.4671], ["C", "1a", 0.1273, 0.1651, 0.6358], ["C", "1a", 0.1839, 0.4249, 0.2733], ["C", "1a", 0.2356, 0.4346, 0.0852], ["C", "1a", 0.2975, 0.9294, 0.0188], ["C", "1a", 0.2089, 0.5168, 0.6812], ["C", "1a", 0.3662, 0.8653, 0.5001], ["C", "1a", 0.3551, 0.9803, 0.3042], ["C", "1a", 0.3727, 0.5152, 0.7723], ["C", "1a", 0.5254, 0.9298, 0.4017], ["C", "1a", 0.6566, 0.0565, 0.4156], ["C", "1a", 0.6617, 0.6658, 0.8131], ["C", "1a", 0.7319, 0.6855, 0.3814], ["C", "1a", 0.7581, 0.8108, 0.7759], ["C", "1a", 0.8689, 0.6147, 0.1398], ["C", "1a", 0.9109, 0.1051, 0.0683], ["C", "1a", 0.9255, 0.8514, 0.833], ["C", "1a", 0.9492, 0.0847, 0.886], ["H", "1a", 0.0364, 0.1935, 0.0517], ["H", "1a", 0.002, 0.6972, 0.1358], ["H", "1a", 0.0584, 0.1807, 0.8648], ["H", "1a", 0.1481, 0.648, 0.3711], ["H", "1a", 0.1298, 0.448, 0.0134], ["H", "1a", 0.0549, 0.6165, 0.6611], ["H", "1a", 0.2578, 0.97, 0.8033], ["H", "1a", 0.1976, 0.0731, 0.3102], ["H", "1a", 0.2396, 0.9566, 0.5242], ["H", "1a", 0.2356, 0.79, 0.4891], ["H", "1a", 0.1062, 0.4192, 0.701], ["H", "1a", 0.2836, 0.3087, 0.2928], ["H", "1a", 0.2547, 0.8915, 0.2946], ["H", "1a", 0.3355, 0.3655, 0.4808], ["H", "1a", 0.333, 0.8759, 0.1014], ["H", "1a", 0.3475, 0.4926, 0.2622], ["H", "1a", 0.3584, 0.3237, 0.1067], ["H", "1a", 0.3649, 0.845, 0.977], ["H", "1a", 0.2468, 0.5127, 0.8425], ["H", "1a", 0.3762, 0.5159, 0.0689], ["H", "1a", 0.4285, 0.0152, 0.9934], ["H", "1a", 0.3389, 0.5138, 0.6127], ["H", "1a", 0.5055, 0.8055, 0.5631], ["H", "1a", 0.4822, 1.0187, 0.2355], ["H", "1a", 0.4994, 0.1409, 0.4341], ["H", "1a", 0.5383, 0.4206, 0.7902], ["H", "1a", 0.6991, 0.1585, 0.0547], ["H", "1a", 0.6844, 0.882, 0.7012], ["H", "1a", 0.7317, 0.1294, 0.8757], ["H", "1a", 0.7665, 0.1074, 0.345], ["H", "1a", 0.7024, 0.6317, 0.1947], ["H", "1a", 0.7985, 0.0154, 0.4798], ["H", "1a", 0.7521, 0.1117, 0.6864], ["H", "1a", 0.7819, 0.6356, 0.0633], ["H", "1a", 0.7864, 0.2518, 0.5285], ["H", "1a", 0.8012, 0.4267, 0.3607], ["H", "1a", 0.8738, 0.9115, 0.0216], ["H", "1a", 0.889, 0.3778, 0.1828], ["H", "1a", 0.9305, 0.045, 0.1508], ["H", "1a", 0.9885, 0.7736, 0.9073], ["O", "1a", 0.3723, 0.1547, 0.6534], ["O", "1a", 0.5134, 0.6398, 0.3865], ["O", "1a", 0.4898, 0.6513, 0.7446], ["O", "1a", 0.7632, 0.8215, 0.3867], ["O", "1a", 0.7247, 0.5709, 0.8937], ["N", "1a", 0.9544, 0.088, 0.7029], ["N", "1a", 0.9749, 0.6062, 0.3676]], "relaxed_in": "r²SCAN+rVV10", "starting_structure": "a measured one from the Crystallography Open Database"}, "ground_state": {"method": "r²SCAN+rVV10", "program": "dft", "energy_above_hull_meV_per_atom": 114, "magnetic_order": "none"}, "notes_on_the_results": {"notes": ["Electrons, whose edge lies at the zone-boundary point k = (0, 0.5, 0): 7.66 mₑ along a, 140 at 11° from b and 2500 normal to the ab plane, with a harmonic mean of 21.7. Their density-of-states mass, with all bands and valleys, is 9.40 mₑ. At the edge's own wavevector, the next band lies 0.22 eV higher. Among the states within 0.1 eV of the edge, that vertical distance falls to about 0.15 eV.", "The valence band comes within 0.02 eV of its top at the zone-boundary point k = (0, 0.5, 0) too.", "Holes, whose edge lies at the zone-boundary point k = (0, 0, 0.5): 9.24 mₑ along a, 260 normal to the ac plane and 610 at 4° from c, with a harmonic mean of 26.4. Their band comes within 0.02 eV of that edge at the zone-boundary point k = (0, 0.5, 0), where the gap counts as direct. Their density-of-states mass, with all bands and valleys, is 10.7 mₑ. At the edge's own wavevector, the next band lies 0.35 eV lower. Among the states within 0.1 eV of the edge, that vertical distance falls to about 0.28 eV.", "The remaining notes are on the crystal's structure and ground state.", "The crystal's relaxation moved far from the starting structure.", "Its volume ends 5% smaller than in the measured structure from which it began. The calculation leaves out thermal and zero-point expansion."], "on_the_method": {"known_error": "We have no test on crystals of molecules or on bands as narrow as its electrons' and holes', whose masses depend strongly on the functional, and whose real carriers often hop as small polarons."}}, "run_times": {"this_property": ["r²SCAN+rVV10 single point with band energies, 4 runs (70 atoms, 24 k-points): from 21 s (bands at 42 k-points) to 3.0 min (bands at 320 k-points) on 16 vCPUs, summing to 6.4 min.", "BoltzTraP2, band interpolation and Boltzmann transport (70 atoms, 5 bands, 72 irreducible k-points): 3 s on 4 vCPUs (Intel Xeon).", "Together these used 1.7 vCPU-hours."]}}